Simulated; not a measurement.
{"formula": "BiZn2VO6", "space_group": "P-1", "property": "point defect", "of": {"defect": "Sn on Bi's site"}, "method": {"name": "r²SCAN supercell at one k-point, searched from several starting structures in PBEsol, relaxed in VASP, given its energies by single points in our DFT code, corrected for its size, and set against HSE06's band edges", "program": "VASP 6.6.1 for the supercells' structures, with our DFT code for their energies, our DFT code for the band edges and the permittivity, and pydefect 0.10.1 for the correction", "known_error": "Twenty donors' levels were 0.15 eV from measured ones on average, but the seven deeper than 0.1 eV were 0.4 off and the worst 1.4; formation energies were 0.5 eV off for Schottky and Frenkel pairs, nearly all in halides, and a like calculation of neutral oxygen vacancies was 0.8 eV off. All those tests but the oxygen vacancies' had VASP's energies for the supercells, and not our DFT code's. The cells weren't relaxed again in our DFT code, which would usually change the energies only slightly. A capture's relaxation and emission peak are more sensitive to that."}, "notes": ["Charges from +1 to −1 were calculated, in a supercell of 80 atoms whose images lie 10.5 Å apart. There, at one mean-value k-point, away from Γ, VASP relaxed nine defect structures with PBEsol, and then, with r²SCAN, the best at each charge that the defect held. A relaxation stops, often at its first step in the second functional, once it is predicted to gain under 4 meV more in the first or 8 meV in the second, and that gain is counted. One that runs out of steps may have up to 50 meV left. The size correction (after Kumagai and Oba) uses a static permittivity of 12.7 to 18.4 by axis.", "Only the nearest neighbours are listed, so longer bonds may be left out. In such a compound of Bi and V, HSE06's gap may be too wide as well as too narrow, and the levels' depths err with it. The edges' error also passes into the formation energies of charged states, and of those with a shallow or localised carrier."], "structure": {"cell": {"a": 5.725, "b": 6.863, "c": 6.897, "alpha": 80.32, "beta": 79.11, "gamma": 80.56}, "sites": [["Bi", "2i", 0.2157, 0.2963, 0.2147], ["Zn", "2i", 0.2762, 0.9082, 0.5885], ["Zn", "2i", 0.2792, 0.3876, 0.6719], ["V", "2i", 0.2284, 0.8052, 0.1148], ["O", "2i", 0.009, 0.3131, 0.8941], ["O", "2i", 0.135, 0.6605, 0.6209], ["O", "2i", 0.1393, 0.9848, 0.279], ["O", "2i", 0.3373, 0.9058, 0.8823], ["O", "2i", 0.3581, 0.1904, 0.494], ["O", "2i", 0.4448, 0.6222, 0.1944]], "relaxed_in": "r²SCAN", "starting_structure": "a calculated one from the Materials Project"}, "values": {"host_band_gap_eV": 4.05, "stable_charges": [1, -1], "further_charges_may_be_stable": true, "transition_levels": [{"charges": "+1/-1", "above_valence_band_eV": 2.32, "below_conduction_band_eV": 1.73}], "formation_energy_with_fermi_level_at_valence_band_top_eV": {"+1": -0.88, "0": 1.49, "-1": 3.75}, "formation_energy_with_fermi_level_in_mid_gap_eV": 1.14, "growth_for_these_energies": {"favours_the_defect": "most", "chemical_potentials_from_elements_at_0_K_eV": {"Sn": -1.04, "Bi": -0.2}, "in_equilibrium_with": ["solid ZnO from the Materials Project", "solid BiVO₄ from the Materials Project", "solid SnO₂ from the Materials Project", "solid V₅O₉", "solid Zn₃V₂O₈ from the Materials Project"]}, "capture_of_a_carrier": {"charge_before": -1, "captures": "hole", "zero_phonon_line_eV": 2.26, "relaxation_energy_eV": 0.76, "mean_phonon_energy_meV": 51, "huang_rhys_factor": 14.9, "classical_barrier_to_nonradiative_capture_eV": 0.73, "emission_peak_if_radiative_eV": 1.5, "emission_width_at_300_K_eV": 0.54}}, "ground_state": {"method": "r²SCAN", "program": "our DFT code", "energy_above_hull_meV_per_atom": 3, "magnetic_order": "none"}, "notes_on_the_results": {"notes": ["Aligned by the mean electrostatic potential, HSE06's valence-band top lies 0.59 eV below r²SCAN's, and its conduction-band bottom 0.47 eV above r²SCAN's, whose gap is 2.99 eV with the supercell's settings. These values leave out spin–orbit coupling, which narrows the ground state's gap by 0.03 eV. Unless it is said below, a deep level stays put while those edges move, so its depth changes by that edge's shift.", "The formation energies and levels are from single points in our DFT code with r²SCAN, at the same k-point, on the structures that VASP relaxed: the perfect cell's and the defect's at charges of +1, 0 and −1. The elements' energies are our DFT code's too, as the chemical potentials are. The structures, the spins, the orbitals that decide which states count and the relaxation that follows a capture are VASP's. So are r²SCAN's own gap and band edges above, and the energy by which the perfect crystal traps a carrier, which therefore compares only roughly with the energies here.", "The level (+1/−1) takes more than one electron at once, but there the charge 0 lies 0.05 eV higher, so near that a negative U isn't shown.", "At a charge of −1, it has 3 O at 2.09 to 2.21 Å, where Bi had 3 O at 2.11 to 2.21 Å. At a charge of +1, it has 6 O at 2.00 to 2.34 Å, where Bi had 3 O at 2.11 to 2.21 Å.", "These energies put the crystal 3 meV per atom above its competing phases of other formulas, which is within the functional's error, so it is taken as level with them, which narrows the chemical potentials' range or fixes them.", "At a charge of −1 the defect can capture a hole from the valence-band top, which frees 2.26 eV. The atoms then move, by 3.4 amu^½ Å in mass-weighted distance, and give 0.76 eV to phonons, so the emission peaks at 1.50 eV. Of that relaxation, 0.29 eV is the correction for the cell's size, mostly for the ions' polarisation beyond it. The motion and its forces are only those within the cell. By the forces that set off that motion, the phonons' mean energy is 51 meV, and so the Huang–Rhys factor is 15. That makes the band 0.47 eV wide at half its height in the cold, and 0.54 eV at 300 K. The two states' parabolas cross 0.73 eV up, which is the classical barrier to capture without light. Any error in HSE06's gap passes into these energies. This capture is at the level (0/−1), 2.26 eV above the valence-band top and 1.78 eV below the conduction-band bottom. That isn't among the levels above, since the state at a charge of 0 misses being stable by 0.05 eV where it comes nearest. In that state, with one unpaired electron and 41% of the atoms' spin on one Sn, it has 4 O at 2.05 to 2.40 Å, where Bi had 3 O at 2.11 to 2.21 Å. Stiff modes rule the phonons' mean energy, so the Huang–Rhys factor is a lower bound. The hole is taken from its band's edge, though by this method it first traps itself in this crystal, by 0.45 eV, which would lower the zero-phonon line by as much. In our tests in GaN, this method's emission peaks were 0.15 to 0.9 eV too low.", "O₂ is taken as no richer than at 1000 K and 1 bar, and all else is at 0 K. With the Fermi level less than 0.88 eV above the valence-band top, or less than 0.29 eV below the conduction-band bottom, its energy is below zero, so it would form until it had pushed the Fermi level back.", "The remaining notes are on the crystal's structure and ground state.", "Without spin–orbit coupling, a wide gap in r²SCAN of an oxide of Bi is typically within about 10% of the measured edge of absorption."]}, "run_times": {"this_property": ["Our DFT code, r²SCAN single point (20 atoms, 36 k-points): 10 s on 4 vCPUs (Intel Xeon Platinum 8488C).", "Our DFT code, HSE06 single point with band energies (20 atoms, 30 k-points, bands at 5 k-points): 3.4 min on 16 vCPUs (Intel Xeon).", "Our DFT code, r²SCAN single point with band energies (20 atoms, 80 k-points, bands at 4 k-points): 7 s on 16 vCPUs (Intel Xeon).", "Our DFT code, r²SCAN DFPT Γ-point phonons, permittivity and Born charges with their ground state (20 atoms, 36 k-points, further k-points of its own for the field's response): 37 s on 16 vCPUs (AMD EPYC).", "pydefect, finite-size charge corrections, 9 runs: 2 to 3 s each on 4 vCPUs (Intel Xeon), summing to 19 s.", "Our DFT code, r²SCAN single point, 4 runs (80 atoms, 1 k-point): from 22 s to 72 s (spin-polarised) on 4 vCPUs (Intel Xeon), summing to 2.8 min.", "Its runs, timed or not, include those on the perfect crystal, and any on an element, but not those behind its hull of competing phases."]}}